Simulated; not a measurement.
{"formula": "CuPO3F", "space_group": "P-1", "property": "magnetic ground state among collinear orders", "method": {"name": "r²SCAN", "program": "dft", "known_error": "On insulators without a U in our tests, it told rightly whether a magnet has a net moment or is an antiferromagnet in 124 of 135, missed measured ordered moments by 0.4 μB on average, and gave an order to 9 of 22 that really have none. Its competing phases and elements may have used one too. Put on one zero, their energies agreed within 0.13 meV per atom in nine of ten, but about one magnetic run in fifty ended in another state."}, "notes": ["The moments are spins alone, and a site's is that within a sphere whose radius is about 0.4 of its atom's shortest bond.", "A label such as Cu1 counts that element's sites, in the structure's order."], "caution": "Some of these results are doubtful; see the notes after them.", "structure": {"cell": {"a": 6.141, "b": 9.311, "c": 9.939, "alpha": 62.41, "beta": 73.97, "gamma": 73.97}, "sites": [["Cu", "2i", 0.0047, 0.391, 0.189], ["Cu", "2i", 0.2164, 0.9137, 0.7206], ["Cu", "2i", 0.4384, 0.8418, 0.9895], ["P", "2i", 0.0767, 0.2151, 0.948], ["P", "2i", 0.2729, 0.0269, 0.358], ["P", "2i", 0.45, 0.4601, 0.2367], ["O", "2i", 0.0729, 0.1432, 0.2734], ["O", "2i", 0.0709, 0.3808, 0.9391], ["O", "2i", 0.1366, 0.8606, 0.9453], ["O", "2i", 0.2621, 0.0383, 0.5045], ["O", "2i", 0.2969, 0.0967, 0.9942], ["O", "2i", 0.3076, 0.6428, 0.7604], ["O", "2i", 0.3152, 0.3988, 0.1729], ["O", "2i", 0.4359, 0.6431, 0.1722], ["O", "2i", 0.4956, 0.9501, 0.7511], ["F", "2i", 0.0635, 0.2327, 0.7877], ["F", "2i", 0.2387, 0.8536, 0.3931], ["F", "2i", 0.3401, 0.4104, 0.4103]], "relaxed_in": "r²SCAN", "starting_structure": "a calculated one from the Materials Cloud three-dimensional crystals database, as copied in the data set Massive Atomic Diversity"}, "values": {"magnetic_order": "antiferromagnetic", "kind_of_order_is_decided_in_this_method": true, "net_moment_μB_per_formula_unit": 0.0, "site_moments_μB": {"Cu1": [0.72, -0.72], "Cu2": [0.73, -0.73], "Cu3": [0.73, -0.73], "O2": [0.05, -0.05], "O4": [0.04, -0.04], "O5": [0.04, -0.04], "O6": [0.04, -0.04], "O7": [0.04, -0.04], "O8": [0.04, -0.04]}, "list_of_orders": [{"order": "the ground state's order (spins opposed in all of the Cu2–Cu3 pairs at 3.03 Å, all of the Cu1–Cu2 pairs at 3.12 Å, none of the Cu1–Cu1 pairs at 3.34 Å and all of the Cu3–Cu3 pairs at 3.36 Å)", "energy_meV_per_magnetic_atom": -7.2}, {"order": "spins opposed in all of the Cu2–Cu3 pairs at 3.03 Å, all of the Cu1–Cu2 pairs at 3.12 Å, all of the Cu1–Cu1 pairs at 3.34 Å and all of the Cu3–Cu3 pairs at 3.36 Å", "energy_meV_per_magnetic_atom": -7.0}, {"order": "spins opposed in all of the Cu2–Cu3 pairs at 3.03 Å, all of the Cu1–Cu2 pairs at 3.12 Å, all of the Cu1–Cu1 pairs at 3.34 Å and none of the Cu3–Cu3 pairs at 3.36 Å", "energy_meV_per_magnetic_atom": -6.7}, {"order": "parallel spins", "energy_meV_per_magnetic_atom": 0}]}, "ground_state": {"method": "r²SCAN", "program": "dft", "energy_above_hull_meV_per_atom": 0}, "notes_on_the_results": {"notes": ["By their coarse meshes of k-points, the list's energies can be several meV off.", "Spins are opposed in all of the Cu2–Cu3 pairs at 3.05 Å and in all of the Cu1–Cu2 pairs at 3.13 Å.", "This is the lowest state found from 45 collinear starts. The list's distances and energies, per Cu, are from rougher runs with fewer k-points, on the structure relaxed from parallel spins. With the two compared states relaxed and with the full k-points, this state lies 7.7 meV per Cu below parallel spins. The list leaves out further states, from −6.6 up.", "Without a U, the gap in r²SCAN of a compound with moments on an open d shell can be several times too narrow."]}}